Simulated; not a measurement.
{"formula": "CrUSe3", "space_group": "Pnma", "property": "lattice thermal conductivity", "of": {"temperature_K": 600}, "method": {"name": "the phonons' Boltzmann equation with three-phonon, four-phonon and isotope scattering but none by electrons or spins, and wave-like tunnelling between branches, on forces from r²SCAN", "program": "The DFT code, phono3py 4.13 and FourPhonon 1.3, with our own scripts for the force constants", "known_error": "In our test on six metals, against the lattice's part in published calculations that have the electrons' scattering, three came within 15% and three were about 2 to 4 times too high, and four carbides and nitrides that we checked for their high values were 4 to 9 times too high."}, "notes": ["The crystal is taken as perfectly ordered, and any mixing of its elements on one kind of site, as in a solid solution, would usually lower the conductivity, and greatly if their masses differ widely.", "The conductivity is a mean over directions, for the perfect lattice as it is at 0 K, whether or not that survives to this temperature.", "The force constants were fitted to the forces in 70 randomly displaced supercells, without the long-range forces of Born charges, which need a gap.", "The forces are those of the ferromagnetic state that was calculated, at 0 K. Heat that the spins carry is left out, and so is their scattering of phonons. That scattering would lower the lattice's part, above all where the spins are disordered.", "In r²SCAN the crystal has no gap, or one of under 0.1 eV. Heat that electrons carry, which is most of a good metal's, is left out, and so is their scattering of phonons. In our test, InAs, InSb and black phosphorus, whose calculated gaps are under 0.1 eV, came within 13% of their measured conductivities. Cu, TiC and θ-TaN came within 15% of the lattice's part in published calculations that have that scattering, but W was 4 times as high. Al was about 2 to 3.5 times as high as published even without it. TiN, HfN, TaC and NbC, which were checked for their high values, were 4 to 9 times as high as published lattice parts.", "The strongest bonds set the cubic forces' share, which says little of a loosely held atom.", "The carriers' medians are weighted by the heat that each mode carries, and that of the free path needn't be the product of the other two. These medians follow whichever modes still carry the heat, so more scattering can raise them.", "Branches are counted from the lowest at each wavevector.", "The phonons' mesh has 315 wavevectors, and a listed mode's share of the heat is that of all its equivalent wavevectors together. The modes nearest Γ also stand for the longer waves that the mesh misses, so their shares, and those of the lowest frequencies, depend on the mesh. The four-phonon rates are sampled at random, so the lifetime and share of a mode that is scattered mostly that way can be far off.", "Tunnelling between branches is in the conductivity, and is left out of the shares of the heat and of the medians.", "An element's sites are numbered in the order in which the structure lists them.", "The heat capacity and the diffusivity too are the vibrations' alone.", "The supercells' electrons are smeared by 0.2 eV, which weakens any anomaly that comes from the Fermi surface.", "Wavevectors q are in the reciprocal axes of the conventional cell.", "The vibrations are calculated without spin–orbit coupling, which can shift them with such heavy atoms.", "The remaining notes are on the crystal's structure and ground state.", "A partly filled 5f shell has several states in r²SCAN, and a calculation can end in one that is up to 0.1 eV per atom above the lowest, with another gap and another ranking of the magnetic orders.", "The ground state's moments on uranium are the spins alone, without the orbital moments that spin–orbit coupling brings. The real moments on uranium, and their order, may be quite different, or they may vanish.", "r²SCAN puts the filled 5f levels of uranium too high and the empty ones too low, which can close a gap, and then makes its magnetic order unreliable.", "Without a U, r²SCAN can turn an insulating sulfide or selenide with moments into a metal, as r²SCAN did GaV₄S₈ in our tests, though most such metals had no gap in HSE06 either.", "r²SCAN can give a metal moments that are too large, or that the real one lacks, and can choose the wrong order."], "caution": "Some of these results are doubtful; see the notes after them.", "structure": {"cell": {"a": 7.429, "b": 9.467, "c": 6.463}, "sites": [["Cr", "4a", 0, 0, 0], ["U", "4c", 0.114, 0.25, 0.4439], ["Se", "4c", 0.4624, 0.25, 0.637], ["Se", "8d", 0.1799, 0.5563, 0.6661]], "relaxed_in": "r²SCAN", "starting_structure": "a calculated one from the Materials Project"}, "values": {"conductivity_W_per_m_K": 0.64, "conductivity_by_axis_W_per_m_K": {"a": 0.71, "b": 0.65, "c": 0.55}, "isotopically_pure_conductivity_W_per_m_K": 0.64, "conductivity_in_100_nm_grains_W_per_m_K": 0.58, "conductivity_by_axis_within_one_100_nm_grain_W_per_m_K": {"a": 0.64, "b": 0.61, "c": 0.49}, "frequency_below_which_heat_is_carried_in_100_nm_grains_cm-1": {"50%": 39, "90%": 128}, "percent_of_heat_by_the_lowest_three_branches_in_100_nm_grains": 54, "lattice_thermal_diffusivity_mm2_per_s": 0.35, "isochoric_heat_capacity_MJ_per_m3_K": 1.8, "heat_carriers": {"median_free_path_nm": 6.8, "median_speed_km_per_s": 1.7, "median_lifetime_ps": 3.5, "percent_of_heat_capacity_that_carries_half_the_heat": 0.79}, "frequency_below_which_heat_is_carried_cm-1": {"50%": 33, "90%": 125}, "percent_of_heat_by_frequency_cm-1": {"0 to 20": 21, "20 to 40": 36, "40 to 60": 14, "60 to 80": 5, "80 to 100": 7, "100 to 120": 6, "120 to 140": 5, "140 to 160": 3, "over 160": 3}, "percent_of_heat_by_branch": {"1": 19, "2": 20, "3": 21, "4": 5, "5": 1, "6": 1, "7 to 60": 34}, "modes_that_carry_the_most_heat": [{"branch": 3, "at": "q = (0, 0, 1/9)", "equivalent_wavevectors": 2, "frequency_cm-1": 19, "speed_km_per_s": 3.2, "lifetime_ps": 28, "percent_of_heat": 5.9}, {"branch": 3, "at": "q = (1/7, 0, 0)", "equivalent_wavevectors": 2, "frequency_cm-1": 26, "speed_km_per_s": 3.9, "lifetime_ps": 11, "percent_of_heat": 4.1}, {"branch": 1, "at": "q = (1/7, 0, 1/9)", "equivalent_wavevectors": 4, "frequency_cm-1": 16, "speed_km_per_s": 1.8, "lifetime_ps": 24, "percent_of_heat": 3.0}, {"branch": 4, "at": "q = (1/7, 1/5, 1/9)", "equivalent_wavevectors": 8, "frequency_cm-1": 42, "speed_km_per_s": 3.1, "lifetime_ps": 3.4, "percent_of_heat": 2.5}, {"branch": 2, "at": "q = (1/7, 0, 0)", "equivalent_wavevectors": 2, "frequency_cm-1": 16, "speed_km_per_s": 2.4, "lifetime_ps": 16, "percent_of_heat": 2.2}, {"branch": 3, "at": "q = (1/7, 0, 1/9)", "equivalent_wavevectors": 4, "frequency_cm-1": 33, "speed_km_per_s": 3.7, "lifetime_ps": 4.0, "percent_of_heat": 2.2}, {"branch": 2, "at": "q = (0, 1/5, 0)", "equivalent_wavevectors": 2, "frequency_cm-1": 17, "speed_km_per_s": 2.4, "lifetime_ps": 13, "percent_of_heat": 2.1}, {"branch": 3, "at": "q = (0, 1/5, 1/9)", "equivalent_wavevectors": 4, "frequency_cm-1": 31, "speed_km_per_s": 3.1, "lifetime_ps": 4.7, "percent_of_heat": 2.0}], "heat_capacity_weighted_anharmonic_linewidth_percent_of_frequency": 5.9, "that_linewidth_without_four_phonon_scattering_percent": 3.8, "cubic_forces_at_classical_thermal_displacements_percent_of_harmonic": 27, "four_phonon_percent_of_heat_carrying_phonons_scattering": 23, "tunnelling_percent_of_conductivity": 32}, "ground_state": {"method": "r²SCAN", "program": "dft", "energy_above_hull_meV_per_atom": 0, "magnetic_order": "ferromagnetic"}, "notes_on_the_results": {"notes": ["The conductivity would be 26% higher without four-phonon scattering, and unchanged in the relaxation-time approximation.", "Our own correction for the longest sound waves, which phono3py's mesh samples poorly, gives 10% of the conductivity.", "The grains' walls are taken to scatter every phonon. The conductivity in grains includes 0.20 W/(m K) of tunnelling, which was calculated again with the walls' scattering added to the modes' widths. The values by axis within one grain include tunnelling.", "Tunnelling isn't calculated again for the mean values without four-phonon scattering and with one isotope of each element, but is held at 0.20 W/(m K).", "By the fitted force constants, the lowest optical mode at Γ is 42 cm⁻¹, with 67% of its kinetic energy on U and 28% on Se (26% on Se2); and the lowest mode of the waves that double the cell, at q = (0, 1/2, 0), is 27 cm⁻¹, moving the atoms mostly along c, with 58% of its kinetic energy on U and 36% on Se (26% on Se2). Under 40 cm⁻¹ the fit can be off by tens of cm⁻¹, and can hide a weak instability. A mode can be low because its atoms are heavy, so these shares needn't show which atom is held most loosely.", "At 600 K its phonons are strongly damped. Heat then also shifts their frequencies, which is left out, and can change the value by a third or more.", "A separate calculation of its harmonic spectrum, by frozen waves, found no imaginary mode at its own wavevectors."]}, "run_times": {"this_property": ["Drawing of randomly displaced supercells: 2 s on 4 vCPUs (Intel Xeon).", "r²SCAN single point, 70 runs (spin-polarised): from 3.8 min (60 atoms, 16 k-points) to 43 min (100 atoms, 18 k-points) on 16 vCPUs, summing to 23 h.", "r²SCAN single point, 4 runs (100 atoms, spin-polarised): from 23 min (18 k-points) to 61 min (40 k-points) on 32 vCPUs, summing to 2.6 h.", "phono3py and FourPhonon, phonon Boltzmann transport with three-phonon scattering and randomly sampled four-phonon processes, after a fit of force constants to given forces (20 atoms, 315 three-phonon q-points): 5.5 min on 16 vCPUs (AMD EPYC).", "Together these used 455 vCPU-hours."]}}